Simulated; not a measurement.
{"defect": "Ta in place of Hf", "place": "0.6 Å into the amorphous HfO₂ from interface 2, amorphous InGa₃Zn₂O₈ over amorphous HfO₂", "stack": "amorphous HfO₂ on amorphous InGa₃Zn₂O₈", "series": ["an impurity on one Hf site of amorphous HfO₂ (at atom Hf169) in a stack of amorphous HfO₂ on amorphous InGa₃Zn₂O₈, by its element"], "model": "The clean cell has 260 atoms and is 11.0 × 11.0 Å in the plane. It repeats 14 Å of amorphous InGa₃Zn₂O₈ and 12 Å of amorphous HfO₂, with no vacuum. The periodic stack has 14 Å of amorphous InGa₃Zn₂O₈ and 12 Å of amorphous HfO₂, with two abrupt interfaces and no hydrogen. Both glasses were melted and quenched together, with walls to keep their cations from mixing, on the learned potential NEP89, and then annealed on the learned potential PET-MAD, while a restraint kept the layers from polarising along the normal. This one was chosen from 8 that r²SCAN relaxed, by their energies, gaps, built-in fields and odd coordinations. It was quenched as InGaZnO₄, and Ga then replaced half of the In, evenly in depth and on the sites with fewer neighbours. r²SCAN aged it by keeping whichever of 601 local disturbances lowered it, and relaxed its atoms and its period at a fixed area. The glass rearranged on that replacement, with atoms moving by up to 2.3 Å, so a site may have other neighbours than in the InGaZnO₄ stack. It is one model of many possible local structures.", "method": "Plane-wave PAW DFT in our DFT code, with waves that fade out about a cutoff of 510 eV and end at 561, the one k-point (¼, ¼, ¼) and 0.01 eV of Gaussian smearing. The meta-GGA r²SCAN and the screened hybrid HSE06 each relaxed all the atoms, at a fixed lattice. The learned potential PET-MAD, which knows no charge, relaxed 44 starts near this site and proposed 10 forms. Rough neutral single points, and then the relaxed states' orbitals, suggested which charges could be stable with the Fermi level between about -0.2 and 4.5 eV on HSE06's scale below. No charge past ±4 was tried, nor past ±2 in a cell that differs from the clean one only by an O atom or an added H. r²SCAN relaxed the likeliest forms, and some that were built by rule, with the charge +1 or 0. In each charge that it held, it also relaxed any new form among the lowest two that another learned potential found from those forms and 32 or more distortions. That search had two rounds, whose starts and forms are counted together, repeats included. The second had more and other distortions, and handed up to twice as many forms to r²SCAN. HSE06 relaxed the lowest of them and further starts, with the charge +1 or 0. Each charge's lowest state was then solved again, in every functional, with a free spin and a search for lower electronic states. A charge counts only if it stays at the defect. Its periodic images are removed by this study's own solution of Komsa and Pasquarello's model, with a Gaussian charge and a fitted dipole between layers of calculated permittivity, lined up at the far atoms. As a check, HSE06 relaxed each state again in a cell of twice the area, without that search. A layer's band edges are calculated apart, in the same functional on a k-mesh, and lined up by the potential at its inner atoms. They are the bulk material's, and lack a thin layer's confinement, though a monolayer's are those of the lone sheet. A crystal's have r²SCAN's shift from spin–orbit coupling, which nothing else has, and a glass's lie in the tails of its bands. No energy has vibrations or temperature.", "known_errors": "Against 10 measured levels of dangling bonds at Si and SiC under SiO₂, HSE06 was 0.58 eV off on average (28% of the gap). That failed our check, as it did no better between like cases than predicting no change. On Si its +1/0 levels were on average 0.31 eV too low (28%), and its 0/−1 levels 0.13 eV too high (12%). On SiC those of a C adatom over a second-layer C, which may not be the measured centre, were 2.01 eV too high (62%). Against 46 measured levels of main-group defects in bulk crystals, placed in the middle of such stacks' channels, HSE06 gave a value for 43, and was 0.13 eV off on average (7% of the gap). That missed our marks, but beat predicting no change between like cases. Against 24 measured levels of transition metals placed likewise, HSE06 was 0.18 eV off on average (13% of the gap). That passed our check. Against 9 measured levels in insulators, which are less surely assigned, HSE06 gave a value for 7, and was 0.54 eV off on average (8% of the insulator's calculated gap), mostly too low. That missed our marks, but beat predicting no change between like cases. Against 36 measured valence offsets at insulators, HSE06 was 0.73 eV off on average (36% of their size), mostly too low. That missed our marks, but beat predicting no change between like cases. HSE06's isotropic hyperfine couplings were a median of 22% from 9 measured ones. That missed our marks, but beat predicting no change between like cases. A 4×4 k-mesh moved r²SCAN's formation energies of seven defects by up to 0.03 eV (about 1%) in a stack on Si that is 12 Å wide, and a Si vacancy's by 0.18 eV (about 5%) in one of 11 Å. The search for forms had one round unless the method says two, and it can miss a lower one, above all in a glass. After one round, a harder search put some charge over 0.1 eV lower in r²SCAN in 18 of 70 random defects, by 0.55 eV on average (19% of those formation energies) and up to 1.3. After two, a third round did so in 8 of 50 others, by 0.47 eV on average (23% of those formation energies) and up to 1.0. A state with fewer than two unpaired electrons had our DFT code's light search for lower electronic states, and its standard one lowered none of 180 such states. In 139 defects, VASP's r²SCAN levels on the same structures differed by 0.02 eV on average (0.8% of the first layer's HSE06 gap).", "notes": ["None of the other charges that were tried gave HSE06 a deep level in that range. This cell can't show a shallow level.", "The defect may have further levels in its own layer's wider gap, since a charge whose orbital lies in the bands of amorphous InGa₃Zn₂O₈ can't be kept on it here.", "In HSE06 the valence band of amorphous HfO₂ reaches into the gap of amorphous InGa₃Zn₂O₈, to 0.07 eV, so a level or a Fermi level under that lies in that band."], "conventions": "Edges, levels and orbitals count from each functional's own valence edge of amorphous InGa₃Zn₂O₈, where that layer comes nearest to the defect. A formation energy has the Fermi level there, and exchanges atoms with bcc Ta and hcp Hf. A solid element has its r²SCAN structure, a dense k-mesh, and no spin unless it's Cr, Mn, Fe, Co or Ni. A hybrid's energy for a metal is a doubtful zero, as the program often warned there of an unstable state, and its search lowered Co and Ni by 0.1 to 0.3 eV an atom. Atoms keep their numbers in the clean stack. The near atoms' places count from the defect's centre, with z across the layers. Each is at its periodic image nearest that, so a bond may cross the cell's edge. An IAO charge is an atom's charge in our DFT code's intrinsic atomic orbitals.", "the_site_in_the_clean_stack_in_HSE06": {"atoms": [{"atom": "Hf169", "bonds_angstrom": ["O 1.991", "O 2.019", "O 2.087", "O 2.107", "O 2.166", "O 2.169"], "iao_charge": 1.53}]}, "band_edges_eV": {"HSE06": {"amorphous InGa₃Zn₂O₈": {"valence": 0.0, "conduction": 2.86}, "amorphous HfO₂": {"valence": 0.07, "conduction": 5.62}}, "HISS": {"amorphous InGa₃Zn₂O₈": {"valence": 0.0, "conduction": 3.81}, "amorphous HfO₂": {"valence": 0.14, "conduction": 6.49}}, "TASK": {"amorphous InGa₃Zn₂O₈": {"valence": 0.0, "conduction": 2.71}, "amorphous HfO₂": {"valence": -0.09, "conduction": 5.23}}, "r²SCAN": {"amorphous InGa₃Zn₂O₈": {"valence": 0.0, "conduction": 1.71}, "amorphous HfO₂": {"valence": -0.07, "conduction": 4.37}}}, "lowest held charges as the Fermi level rises through the gap of amorphous InGa₃Zn₂O₈": {"HSE06": ["+1"], "HISS": ["+1"], "TASK": ["+1"], "r²SCAN": ["+1"]}, "charge_states": [{"charge": "+1", "formation_energy_eV": {"HSE06": -1.33, "HISS": -1.82, "r²SCAN": -0.38}, "in_HSE06": {"net_spin_moment_mu_B": 0, "atoms": [{"atom": "Ta261", "bonds_angstrom": {"O186": 1.901, "O244": 1.953, "O98": 1.956, "O94": 2.004, "O86": 2.042, "O62": 2.104}, "iao_charge": 1.84}, {"atom": "Zn49", "bonds_angstrom": {"O228": 1.95, "O96": 1.975, "O110": 2.004}, "bond_angles_degrees": [117.1, 119.5, 119.6], "iao_charge": 1.48, "iao_charge_in_the_clean_stack": 1.47}, {"atom": "O98", "bonds_angstrom": {"Ta261": 1.956, "In38": 2.161, "Hf148": 2.366}, "bond_angles_degrees": [89.4, 107.6, 145.1], "iao_charge": -0.85, "iao_charge_in_the_clean_stack": -0.99}], "new_bonds_angstrom": {"O62–Ta261": 2.1, "O86–Ta261": 2.04, "O94–Ta261": 2.0, "O98–Ta261": 1.96, "O186–Ta261": 1.9, "O244–Ta261": 1.95}, "broken_bonds_angstrom": {"Zn49–O98": 3.01}, "largest_move_of_a_host_atom_angstrom": {"within 5 Å": 0.68, "beyond": 0.33}, "localised_orbitals": [{"eV": 5.03, "spin": "both", "filling": 0.0, "share_on_the_near_atoms": 0.76, "largest_shares": {"Ta261": 0.41, "O244": 0.06}}, {"eV": 5.16, "spin": "both", "filling": 0.0, "share_on_the_near_atoms": 0.52, "largest_shares": {"Ta261": 0.29, "O186": 0.04}}], "included_correction_for_periodic_images_eV": 0.03, "near_atoms_angstrom": {"Ta261": [0.0, 0.0, 0.0], "O186": [1.56, 0.9, 0.6], "O244": [-0.35, 1.42, -1.29], "O98": [-0.2, -1.49, 1.25], "O94": [1.14, -1.41, -0.85], "O86": [-1.47, -1.02, -0.99], "O62": [-1.15, 1.02, 1.43], "Hf148": [-0.47, -2.96, -0.58], "Zn53": [2.59, -1.99, 0.51], "In38": [-1.11, -0.71, 3.05], "O189": [2.53, 1.3, -1.9], "O208": [0.69, -0.27, -3.34], "Zn44": [2.44, 0.47, 2.39], "Ga35": [-0.09, 2.32, 2.68], "Hf149": [-0.67, 3.4, -0.77], "O134": [0.61, 0.61, 3.45], "Ga31": [-2.82, 1.9, 1.15], "O110": [2.52, -1.7, 2.38], "Zn49": [1.37, -3.08, 3.26], "O228": [-0.38, -2.57, 3.96], "O96": [1.72, -4.97, 2.82]}}, "change of HSE06's formation energy in a cell of twice the area, eV": 0.07}], "to_add_to_HSE06's_formation_energies_eV": {"with Hf from amorphous HfO₂ that is in equilibrium with the element O": -10.39}, "charges_tried_and_not_held": {"HSE06": {"0": "an electron lay in the stack's own empty states, wholly or in part"}, "r²SCAN": {"0": "an electron lay in the stack's own empty states, wholly or in part"}}, "agreement_of_the_functionals": {"formation_energies_of_one_sign": "1 of 1"}, "run_times": ["r²SCAN relaxation in our DFT code (260 atoms): 227 s on 16 vCPUs (AMD EPYC).", "search of the defect's forms with the learned potential PET-MAD, 2 runs (260 atoms): 259 to 317 s each on 16 vCPUs (AMD EPYC).", "r²SCAN single point with a search for lower states in our DFT code (260 atoms): 201 s on 32 vCPUs (AMD EPYC).", "r²SCAN rough single points on the proposed forms in our DFT code, 2 runs (260 atoms): 65 to 229 s each on 16 vCPUs (AMD EPYC 9755, Intel Xeon 6975P-C).", "r²SCAN relaxation in our DFT code, 7 runs (260 atoms): 15 to 40 s each on one H100.", "relaxations with a learned potential, and not DFT, 2 runs (260 atoms): 9 to 18 s each on one shared H100.", "r²SCAN single point with a search for lower states in our DFT code (260 atoms): 19 s on one H100.", "HSE06 relaxation in our DFT code (260 atoms): 405 s on 32 vCPUs (AMD EPYC).", "HSE06 single point with a search for lower states in our DFT code (260 atoms): 1,134 s on 32 vCPUs (AMD EPYC).", "HSE06 relaxation in our DFT code, 3 runs (260 to 520 atoms): 24 to 97 s each on one H100.", "HSE06 single point with a search for lower states in our DFT code (260 atoms): 64 s on one H100.", "HISS single point with a search for lower states in our DFT code (260 atoms): 81 s on one H100.", "HISS single point with a search for lower states in our DFT code (260 atoms): 1,857 s on 32 vCPUs (Intel Xeon).", "TASK single point with a search for lower states in our DFT code (260 atoms): 20 s on one H100.", "TASK single point with a search for lower states in our DFT code (260 atoms): 219 s on 32 vCPUs (AMD EPYC).", "HSE06 relaxation in our DFT code (520 atoms): 54 s on one H200."]}